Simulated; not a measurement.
{"formula": "NdCoO3", "space_group": "Pnma", "property": "electronic permittivity and Born charges", "method": {"name": "HSE06 perturbation theory, with the ions held, on the structure from r²SCAN+U (U = 2.3 eV on Co)", "program": "our DFT code", "known_error": "In our tests of HSE06 on 19 crystals without moments, the electronic permittivity was typically 2% from the measured one, and at worst 35% too low, but no tested crystal had 4f in the core."}, "notes": ["The indices and the reflectance, at normal incidence, hold well below the gap and above the vibrations, and the polarisability is by Clausius and Mossotti's relation. A single permittivity is a mean over directions, and the single index and the reflectance follow from the mean electronic permittivity. The principal indices are listed lowest first, and the birefringence is their spread.", "Tensors have x along a and y in the plane of a and b, and a Born tensor is that of the atom at its site's listed position, with a row for each direction of the field. An element's sites are numbered in the structure's order.", "The structure's stability wasn't tested in HSE06.", "The remaining notes are on the crystal's structure and ground state.", "A real form can lie above another if it is made at high pressure or temperature. DFT can also misrank two forms, as r²SCAN puts rutile above anatase, and hcp Co above bcc.", "Nd is calculated as trivalent, with its 4f electrons held in the core, so their moment and levels are left out. Its PAW file is pslibrary's, regenerated with an added f projector that was set by agreement with VASP.", "In a compound of low-spin Fe, Co or Ni without moments, the gap in r²SCAN+U can be too wide as well as too narrow."], "caution": "The crystal's structure or ground state is in some doubt; see the notes after the results.", "values": {"electronic_permittivity": 5.95, "refractive_index": 2.44, "principal_refractive_indices": [2.425, 2.437, 2.455], "birefringence": 0.03, "reflectance_below_the_gap": 0.175, "electronic_polarisability_Å3_per_formula_unit": 8.01, "electronic_permittivity_tensor": [[5.94, 0, 0], [0, 5.88, 0], [0, 0, 6.03]], "born_charges_e": [{"site": "Nd", "mean": 4.13, "tensor": [[4.12, 0, 0.16], [0, 4.0, 0], [0.25, 0, 4.28]]}, {"site": "Co", "mean": 3.36, "tensor": [[3.4, -0.1, -0.36], [-0.2, 3.33, -0.58], [0.43, 0.74, 3.37]]}, {"site": "O1", "mean": -2.5, "tensor": [[-1.87, 0, -0.18], [0, -3.65, 0], [-0.16, 0, -1.97]]}, {"site": "O2", "mean": -2.5, "tensor": [[-2.82, 0.04, 0.89], [0.01, -1.84, -0.1], [0.87, -0.16, -2.84]]}]}, "structure": {"cell": {"a": 5.334, "b": 7.549, "c": 5.354}, "sites": [["Nd", "4c", 0.0349, 0.25, 0.4929], ["Co", "4a", 0, 0, 0], ["O", "4c", 0.4924, 0.25, 0.5703], ["O", "8d", 0.2185, 0.5379, 0.7187]], "relaxed_in": "r²SCAN+U (U = 2.3 eV on Co)", "starting_structure": "a calculated one from the Materials Project"}, "ground_state": {"method": "r²SCAN+U", "program": "our DFT code", "energy_above_hull_meV_per_atom": 7, "magnetic_order_without_4f_moments": "none"}, "notes_on_the_results": {"notes": ["The field's first k-mesh was too coarse, so HSE06's response is from a finer one.", "The remaining notes are on the crystal's structure and ground state.", "The crystal lies 7 meV per atom above another structure of this formula, one built by analogy with a form of LaCoO₃, in space group R-3c."]}, "run_times": {"this_property": ["Our DFT code, HSE06 single point (20 atoms, 24 k-points): 77 s on 16 vCPUs (AMD EPYC).", "Our DFT code, HSE06 DFPT permittivity and Born charges with their ground state (20 atoms, 24 k-points): 13 min on 16 vCPUs (AMD EPYC).", "Our DFT code, HSE06 DFPT permittivity and Born charges with their ground state (20 atoms, 72 k-points): 21 min on 32 vCPUs (AMD EPYC).", "Our DFT code, r²SCAN DFPT permittivity and Born charges with their ground state, 2 runs (20 atoms): 59 s (24 k-points) and 2.7 min (72 k-points, 288-point k-mesh for the field's response in a reduced basis) on 16 vCPUs (AMD EPYC).", "Together these used 16 vCPU-hours."]}}